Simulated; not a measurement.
{"subject": "a clean grain boundary", "material": "Mo (bcc)", "boundary": "Σ3 (55-4)/(-1-18)[1-10] asymmetric tilt boundary", "method": "Plane-wave PAW DFT in our DFT code, at 0 K, without vibrations or spin–orbit coupling. The cell is a periodic bicrystal of 67 atoms, with two equivalent boundaries about 13 Å apart. r²SCAN relaxed its atoms (to 0.01 eV/Å, from a shaken start in place of the program's test for saddles) and its third vector, with the other two held at r²SCAN's bulk lattice. The boundary's energy is the bicrystal's excess over the perfect crystal, on the same k-points in the plane. The work of separation is the energy to part one boundary into two faces in the same repeat, so it has no plastic work and no larger reconstruction. The faces are as the cut leaves them, and may keep part of the boundary. r²SCAN relaxed the faces on a coarser mesh, and their energy is on the bicrystal's. The values in PBEsol and RPBE are single points on r²SCAN's structures, scaled evenly to each method's own bulk volume. The bicrystal's mesh has 80 k-points, a Gaussian smearing of 0.15 eV is extrapolated to none, and the smooth cutoff's middle is 450 eV in r²SCAN, 450 eV in PBEsol and 450 eV in RPBE. The search for lower electronic states was on for these energies.", "search": "Potentials only proposed the structures. 1,086 trials, many with annealing, varied the grains' slide and the boundary's number of atoms, in repeats of up to 2 coincidence cells. Most ran on the learned potential NEP89, and the learned potential PET-MAD ranked the best. The first two searches, which were independent, ended on the same energy. No other form came close on the potential, and r²SCAN relaxed this one. The cut is the weakest that the potential found among 55 flat and wavy ones, with the two weakest compared in r²SCAN.", "lab_check": "This sort missed its lab check, of clean boundaries in metals. The median of three of our higher-energy boundaries stood for a polycrystal. The energies were measured hot, and ours are at 0 K. Works of separation are unchecked.", "our_tests": "These are of samples from all our crystals. Of 62 boundaries searched again, about three times as long and from other seeds, 4 fell by 3 to 5% in energy and no other by over 1%. In 30, grains 1.7 times as thick changed the energy by 1.3% on average (at most 6.5%), and the excess volume by 0.03 Å (10% of its mean). Relaxing 13 again, with no symmetry and the program's own tolerances and test for saddles, left 12 within 0.5%, while one grain of the other transformed. On six, VASP's r²SCAN was within 3% of our DFT code's in the work of separation, and in the energy within 4%, or 0.003 J/m² for a twin of 0.02.", "geometry": {"disorientation_deg": 60.0, "lower_grain's_directions": {"x": "[1-10]", "y": "[-2-2-5]"}, "r²SCAN_lattice_constants_A": [3.151, 3.151, 3.151], "in_series": ["the misorientation of the (111) twin, on other planes through [1-10], at 64.8° (the plane's inclination to (111))"]}, "boundary_energy_J_m2": {"r²SCAN": 1.198, "PBEsol": 1.139, "RPBE": 1.052}, "work_of_separation_J_m2": {"r²SCAN": 5.49, "PBEsol": 5.8, "RPBE": 4.78}, "agreement": "The methods agree on the sign of the boundary's energy, and span 12% of r²SCAN's value. The methods agree on the sign of the work of separation, and span 19% of r²SCAN's value.", "r²SCAN_form": {"about": "A bond joins atoms within 3.8 Å. An atom is disturbed if its nearest shells, of twelve or more atoms, lie, as a root mean square, over a tenth of the shortest bond from their places in either grain. A hole's radius is the distance from its middle to the nearest nucleus. Counts are for one boundary.", "excess_volume_A3_per_A2": 0.13, "repeat_in_coincidence_cells": 1, "repeat's_area_A2": 40.3, "the_boundary's_plane_is": "no mirror or glide plane", "disturbed_atoms_per_nm2": 27.3, "net_bonds_missing_per_nm2": 9.9, "bonds_cut_in_separation_per_nm2": 57.0, "shortest_distances_A": {"bicrystal": {"Mo–Mo": 2.49}, "bulk": {"Mo–Mo": 2.73}}, "roomiest_hole's_radius_A": {"bicrystal": 2.09, "bulk": 1.76}}, "r²SCAN_sites": {"about": "The 12 most disturbed of the boundary's unlike sites, and then the bulk's.", "columns": ["element", "height_over_the_boundary_A", "in_each_repeat", "bonds", "shortest_bond_A", "mean_bond_A", "voronoi_volume_A3", "bader_charge_e"], "rows": [["Mo", -0.35, 1, 12, 2.49, 2.83, 15.3, -0.14], ["Mo", 0.82, 1, 14, 2.49, 2.92, 15.3, -0.01], ["Mo", 0.24, 1, 14, 2.71, 2.93, 16.2, 0.02], ["Mo", -0.99, 1, 14, 2.72, 2.92, 15.9, 0.01], ["Mo", -1.39, 1, 12, 2.52, 2.84, 15.7, -0.11], ["Mo", 1.42, 1, 14, 2.72, 2.98, 17.4, 0.06], ["Mo", 1.96, 1, 13, 2.58, 2.87, 15.4, -0.08], ["Mo", -0.57, 1, 13, 2.7, 2.96, 17.2, 0.05], ["Mo", 1.11, 1, 13, 2.67, 2.94, 17.0, 0.04], ["Mo", -2.14, 1, 14, 2.71, 2.94, 16.5, 0.06], ["Mo", 2.95, 1, 13, 2.64, 2.89, 15.9, -0.03], ["Mo", -1.75, 1, 14, 2.69, 2.93, 15.8, -0.01], ["Mo", "bulk", null, 14, 2.73, 2.91, 15.6, 0.0]]}, "r²SCAN_structure": {"about": "The relaxed bicrystal, in Cartesian Å. One boundary lies at z = 13.12, and the other at about 1.", "cell": [[4.456, 0.0, 0.0], [-2.228, 9.05, 0.0], [0.0, -1.131, 26.241]], "atoms": ["Mo 0.00 5.26 0.25", "Mo 2.23 7.22 0.82", "Mo 0.00 3.07 1.42", "Mo 0.00 8.53 1.64", "Mo 2.23 4.70 2.06", "Mo 0.00 0.77 2.46", "Mo 0.00 6.05 2.82", "Mo 2.23 2.18 3.21", "Mo 2.23 7.41 3.60", "Mo 0.00 3.57 4.04", "Mo 0.00 8.78 4.37", "Mo 2.23 4.94 4.76", "Mo 0.00 1.10 5.17", "Mo 0.00 6.32 5.54", "Mo 2.23 2.46 5.94", "Mo 2.23 7.67 6.32", "Mo 0.00 3.84 6.71", "Mo 2.23 0.00 7.09", "Mo 2.23 5.21 7.48", "Mo 0.00 1.38 7.87", "Mo 0.00 6.59 8.25", "Mo 2.23 2.73 8.65", "Mo 2.23 7.95 9.02", "Mo 0.00 4.11 9.43", "Mo 2.23 0.27 9.82", "Mo 2.23 5.48 10.15", "Mo 0.00 1.64 10.59", "Mo 0.00 6.87 10.98", "Mo 2.23 3.00 11.37", "Mo 2.23 8.28 11.73", "Mo 0.00 4.35 12.13", "Mo 2.23 0.52 12.55", "Mo 2.23 5.98 12.77", "Mo 0.00 1.83 13.36", "Mo 2.23 3.79 13.94", "Mo 0.00 6.14 14.23", "Mo 2.23 8.38 14.54", "Mo 2.23 1.48 15.08", "Mo 0.00 3.70 15.40", "Mo 2.23 5.89 15.75", "Mo 0.00 8.08 16.07", "Mo 0.00 1.20 16.53", "Mo 2.23 3.41 16.96", "Mo 0.00 5.61 17.30", "Mo 2.23 7.80 17.68", "Mo 2.23 0.93 18.11", "Mo 0.00 3.13 18.47", "Mo 2.23 5.33 18.86", "Mo 0.00 7.53 19.21", "Mo 0.00 0.66 19.64", "Mo 2.23 2.86 20.03", "Mo 0.00 5.06 20.40", "Mo 2.23 7.26 20.79", "Mo 2.23 0.39 21.22", "Mo 0.00 2.59 21.57", "Mo 2.23 4.79 21.96", "Mo 0.00 6.99 22.32", "Mo 0.00 0.12 22.75", "Mo 2.23 2.31 23.13", "Mo 0.00 4.51 23.47", "Mo 2.23 6.72 23.90", "Mo 2.23 -0.16 24.36", "Mo 0.00 2.03 24.68", "Mo 2.23 4.22 25.03", "Mo 0.00 6.44 25.35", "Mo 0.00 -0.47 25.89", "Mo 2.23 1.78 26.20"]}, "run_times": ["search for the boundary's low forms, on the learned potential NEP89 (in LAMMPS) and the learned potential PET-MAD, 2 runs: 301 to 356 s each on 16 vCPUs (AMD EPYC).", "r²SCAN relaxation of the bulk, in our DFT code (1 atoms): 12 s on 16 vCPUs (AMD EPYC).", "r²SCAN relaxation of one form of the boundary, with single points of it and of the perfect crystal, in our DFT code (67 atoms): 208 s on 16 vCPUs (AMD EPYC).", "r²SCAN single points of the bicrystal and the perfect crystal, in our DFT code (67 atoms): 828 s on 16 vCPUs (AMD EPYC).", "search for the weakest cut, on the learned potential PET-MAD (67 atoms): 35 s on 16 vCPUs (AMD EPYC).", "r²SCAN relaxation and single point of the cleaved cell, in our DFT code, 2 runs (67 atoms): 1,237 to 1,637 s each on 16 vCPUs (AMD EPYC).", "PBEsol relaxation of the bulk, in our DFT code (1 atoms): 13 s on 16 vCPUs (AMD EPYC).", "PBEsol single points of the bicrystal and the perfect crystal, in our DFT code (67 atoms): 261 s on 16 vCPUs (AMD EPYC).", "PBEsol single point of the cleaved cell, in our DFT code (67 atoms): 399 s on 16 vCPUs (AMD EPYC).", "RPBE relaxation of the bulk, in our DFT code (1 atoms): 13 s on 16 vCPUs (AMD EPYC).", "RPBE single points of the bicrystal and the perfect crystal, in our DFT code (67 atoms): 333 s on 16 vCPUs (AMD EPYC).", "RPBE single point of the cleaved cell, in our DFT code (67 atoms): 376 s on 16 vCPUs (AMD EPYC)."]}